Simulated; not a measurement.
{"formula": "AgAsSe2", "space_group": "R-3m", "property": "each d shell's own U and V, and the gap and moments with them", "method": {"name": "linear response for U and V in r²SCAN, starting from the crystal as relaxed in r²SCAN", "program": "dft", "settings": {"element": "Ag"}, "run_in": "r²SCAN+U+V", "as_run": ["Linear response in the DFT code, in r²SCAN, gives this crystal no U. Ag has a full d shell, with every orbital at least 98% filled, and a full shell barely responds to a shift of its levels, so that a U from it would mean nothing."], "in_general": "U, the repulsion within a d shell, and V, that with the ligands' p shells, come from their occupations' response to shifted levels, self-consistently in r²SCAN, on the ground state's structure and magnetic order. A U belongs to its functional and orbitals, here the 2+ ions'. Gaps missed measured ones by 0.4 eV on average in chlorides, bromides and chalcogenides, and 1 in oxides. MnF₂'s is over 3 eV too narrow. The DFT code calculates the states, their responses and each U and V. Our own scripts take means, gaps and orbitals' shares from its outputs, and the middle of any V that it gives only as a range."}, "structure": {"cell": {"a": 3.892, "c": 19.619}, "sites": [["Ag", "3a", 0, 0, 0], ["As", "3b", 0, 0, 0.5], ["Se", "6c", 0, 0, 0.2454]], "relaxed_in": "r²SCAN", "starting_structure": "a measured one from the Crystallography Open Database"}, "values": {"mean_U_by_linear_response_in_r²SCAN_in_eV": null, "mean_V_to_the_ligands_by_linear_response_in_r²SCAN_in_eV": null, "band_gap_by_r²SCAN+U+V_in_eV": null, "band_gap_by_r²SCAN+U_with_its_own_U_and_no_V_in_eV": null, "largest_moment_of_an_atom_by_r²SCAN+U+V_in_μB": null}, "notes_on_the_results": {"notes": ["Linear response in the DFT code, in r²SCAN, gives this crystal no U. Ag has a full d shell, with every orbital at least 98% filled, and a full shell barely responds to a shift of its levels, so that a U from it would mean nothing."]}, "run_times": {"this_calculation": ["r²SCAN+U+V ground state (4 atoms, 25 k-points): 3 s on 4 vCPUs (Intel Xeon)."]}}